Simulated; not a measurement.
{"formula": "AgCu2PS4", "space_group": "I-42m", "property": "Seebeck coefficient against doping and temperature", "of": {"carriers": "holes"}, "method": {"name": "Boltzmann equation at a constant relaxation time, on r²SCAN's bands with spin–orbit coupling", "program": "The DFT code and BoltzTraP2 26.3.1", "known_error": "In our only tests with gaps over 1 eV in r²SCAN, on three oxides and TiCoSb, whose gaps reach 2.2 eV, it fell short of all 14 measured coefficients, typically by a third."}, "notes": ["BoltzTraP2 interpolated the bands from 297 k-points that symmetry leaves distinct, and misses further points near the edges by about 2 meV.", "Each mass is that of one parabolic band with as many holes and the same conductivity or Seebeck coefficient.", "The values without an axis are for grains of all orientations side by side.", "While one sign of carrier conducts, the coefficient depends on how the relaxation time changes with energy, and not on its length. The second set of values has scattering in proportion to the density of states, which in doped crystals missed measurements by more, nearly always falling short, and sometimes had the wrong sign.", "Doping only moves the Fermi level in the static crystal's bands, which is crude at 10²¹ per cm³. Phonon drag and polarons are left out, and whether the crystal can be so doped or so heated isn't calculated.", "The remaining notes are on the crystal's structure and ground state.", "r²SCAN puts Cu's and Ag's filled d levels too high, so such a compound's gap is typically 0.6 to 1.1 eV too narrow, and can close."], "caution": "Some of these results are doubtful; see the notes after them.", "structure": {"cell": {"a": 5.503, "c": 9.73}, "sites": [["Ag", "2a", 0, 0, 0], ["Cu", "4d", 0, 0.5, 0.25], ["P", "2b", 0, 0, 0.5], ["S", "8i", 0.2139, 0.2139, 0.3722]], "relaxed_in": "r²SCAN", "starting_structure": "a calculated one from the Alexandria database"}, "values": {"net_doping_per_cm3": [1e+18, 1e+19, 1e+20, 1e+21], "seebeck_coefficient_microvolt_per_K": {"300 K": [679, 483, 299, 144], "600 K": [790, 591, 394, 203], "900 K": [828, 630, 432, 235]}, "seebeck_coefficient_with_scattering_by_density_of_states_microvolt_per_K": {"300 K": [514, 318, 143, 61], "600 K": [676, 479, 286, 127], "900 K": [744, 559, 363, 182]}, "seebeck_coefficient_by_axis_microvolt_per_K": {"a": {"300 K": [696, 499, 313, 150], "600 K": [797, 598, 401, 208], "900 K": [832, 634, 435, 238]}, "c": {"300 K": [648, 452, 271, 127], "600 K": [772, 573, 377, 190], "900 K": [819, 621, 423, 228]}}, "conductivity_over_relaxation_time_1e18_per_ohm_m_s": {"300 K": [0.027, 0.27, 2.6, 22], "600 K": [0.02, 0.2, 1.9, 18], "900 K": [0.015, 0.15, 1.5, 14]}, "conductivity_over_relaxation_time_by_axis_1e18_per_ohm_m_s": {"a": {"300 K": [0.026, 0.26, 2.6, 24], "600 K": [0.021, 0.21, 2.1, 20], "900 K": [0.017, 0.17, 1.7, 16]}, "c": {"300 K": [0.028, 0.28, 2.6, 19], "600 K": [0.017, 0.17, 1.6, 14], "900 K": [0.012, 0.12, 1.2, 11]}}, "undoped_seebeck_coefficient_microvolt_per_K": {"900 K": -343}, "undoped_seebeck_coefficient_with_scattering_by_density_of_states_microvolt_per_K": {"900 K": -859}, "undoped_seebeck_coefficient_by_axis_microvolt_per_K": {"a": {"900 K": -372}, "c": {"900 K": -253}}, "undoped_conductivity_over_relaxation_time_1e18_per_ohm_m_s": {"900 K": 0.00045}, "undoped_conductivity_over_relaxation_time_by_axis_1e18_per_ohm_m_s": {"a": {"900 K": 0.00051}, "c": {"900 K": 0.00034}}, "undoped_carriers_of_each_sign_per_cm3": {"900 K": 9200000000000000.0}, "fermi_level_below_the_valence_band_top_eV": {"300 K": [-0.12, -0.06, 0.01, 0.09], "600 K": [-0.33, -0.21, -0.09, 0.04], "900 K": [-0.56, -0.38, -0.2, -0.01]}, "conductivity_mass_in_electron_masses": {"300 K": [1.1, 1.1, 1.1, 1.3], "600 K": [1.4, 1.4, 1.5, 1.6], "900 K": [1.8, 1.8, 1.8, 1.9]}, "seebeck_mass_in_electron_masses": {"300 K": [4.2, 4.3, 4.7, 5.7], "600 K": [5.0, 5.0, 5.0, 4.9], "900 K": [4.5, 4.5, 4.5, 4.3]}, "highest_power_factor_over_relaxation_time_1e10_W_per_m_K2_s": {"300 K": 46, "600 K": 74, "900 K": 80}, "doping_at_that_power_factor_per_cm3": {"300 K": 1e+21, "600 K": 1e+21, "900 K": 1e+21}, "seebeck_coefficient_at_that_power_factor_microvolt_per_K": {"300 K": 144, "600 K": 203, "900 K": 235}, "gap_of_these_bands_eV": 1.62}, "ground_state": {"method": "r²SCAN", "program": "dft", "energy_above_hull_meV_per_atom": 0, "magnetic_order": "none"}, "notes_on_the_results": {"notes": ["The bands have a gap of 1.62 eV, against a gap of 1.63 eV without spin–orbit coupling.", "Within 0.3 eV of their top, the valence bands have maxima at the zone-boundary point k = (0.5, 0.5, 0) (2 valleys), at a point near k = (0.63, 0, 0.01) (4 valleys, in one spin–orbit branch, 0.04 eV lower), at Γ (one valley, 0.04 eV lower), at a point near k = (0.62, 0, 0) (4 valleys, in one spin–orbit branch, 0.07 eV lower) and further off at other points. Here k is in the reciprocal axes of the conventional cell. Valleys with a barrier of under 15 meV between them count as one. Where the coupling parts the spins, a valley that is named for a point may lie beside it.", "At 900 K and light doping, the undoped crystal's own electrons and holes shrink the second set's values, which then hang on the gap.", "The undoped values hang on the gap, and the coefficient above all on the assumption that electrons and holes have the same relaxation time. At 900 K they hold only for a perfect crystal, since a real one's defects can outnumber so few carriers. At 900 K the coefficient can be tens of μV/K off, since the sums count no state over 18 kT from the Fermi level. At 300 and 600 K the gap is too wide for the sums to give them.", "The highest power factor is sought among the dopings of 10¹⁷ to 10²¹ per cm³ that give the coefficient the carriers' own sign, and leave the Fermi level within 0.5 eV of the gap. At 300, 600 and 900 K it is still rising at one of those limits."]}, "run_times": {"this_property": ["r²SCAN+SOC single point with band energies, 3 runs (8 atoms, 75 k-points): from 10 s (bands at 30 k-points) to 28 s (bands at 157 k-points) on 16 vCPUs (AMD EPYC), summing to 65 s.", "BoltzTraP2, band interpolation and Boltzmann transport (8 atoms, 16 bands, 297 irreducible k-points): 8 s on 4 vCPUs (Intel Xeon).", "BoltzTraP2, band interpolation and search for valleys (8 atoms, 16 bands, 297 irreducible k-points): 3 s on 4 vCPUs (Intel Xeon).", "Together these used 18 vCPU-minutes."]}}